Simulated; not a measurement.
{"formula": "La2CuPdO6", "space_group": "R-3", "property": "phonon spectrum", "method": {"name": "harmonic phonons by finite displacements in r²SCAN", "program": "Our DFT code for the forces and phonopy 4.13 for the interpolation, with our own scripts for the force constants and sums", "known_error": "In our tests of r²SCAN, 11 of 136 crystals with a measured structure had an imaginary mode, and in 7 crystals whose lowest mode was at 20i to 73i cm⁻¹, VASP's lay within 9 cm⁻¹ of it."}, "notes": ["The force constants are from frozen waves at 4 distinct wavevectors, on a superlattice that is at least 10 Å across. The softest waves were calculated again with more k-points.", "The electrons are smeared by 0.15 eV, which weakens any anomaly that comes from the Fermi surface.", "The zone's boundary is listed only where a wave doubles the cell.", "The k-points can move a metal's low modes far: in our tests a denser mesh raised one by half in one metal, and made a large imaginary one real in another.", "The spectrum is that of this magnetic state, and weak moments that the real metal lacks could hide an instability.", "The dispersion's lines are in the reciprocal axes of the conventional cell, and run from Γ up to the wave that doubles the primitive cell. A point with * is interpolated, which is least sure for the lowest branches, and can make a real mode imaginary.", "A negative frequency is an imaginary one.", "Wavevectors q are in the reciprocal axes of the conventional cell.", "The remaining notes are on the crystal's structure and ground state.", "r²SCAN binds monovalent Cu in oxides too weakly against divalent Cu and the metal, by about 0.1 eV for each Cu atom in our test against measurement. So it makes Cu₂O unstable against CuO and Cu, though the real one is stable.", "Without a U, r²SCAN can turn an insulating oxide or halide with moments into a metal.", "r²SCAN can give a metal moments that are too large, or that the real one lacks, and can choose the wrong order."], "caution": "Some of these results are doubtful; see the notes after them.", "values": {"has_imaginary_modes": true, "most_imaginary_frequency_cm-1": -23, "most_imaginary_at": "q = (1/2, 0, 1/2)", "highest_frequency_cm-1": 581, "optical_frequencies_at_gamma_cm-1": [51, 51, 105, 107, 137, 137, 175, 175, 217, 217, 239, 265, 265, 270, 286, 313, 387, 387, 388, 388, 427, 494, 494, 553, 572, 574, 574], "frequencies_at_zone_boundary_cm-1": {"q = (1/2, 0, 1/2)": [-23, 70, 87, 96, 100, 106, 116, 129, 134, 147, 185, 212, 217, 225, 241, 243, 260, 282, 321, 341, 373, 394, 412, 427, 450, 468, 529, 537, 541, 568], "q = (0, 0, 3/2)": [56, 56, 99, 99, 107, 108, 164, 164, 181, 181, 200, 217, 233, 233, 254, 254, 286, 291, 369, 369, 378, 378, 388, 412, 432, 432, 529, 537, 537, 568], "q = (0, 1/2, 1)": [65, 76, 92, 100, 115, 124, 142, 142, 151, 169, 184, 212, 225, 244, 251, 275, 286, 297, 332, 357, 384, 401, 445, 450, 498, 514, 552, 568, 572, 574]}, "dispersion_cm-1": {"(ζ, 0, 0)": {"ζ = 0": [0, 0, 0, 51, 51, 105, 107, 137, 137, 175, 175, 217, 217, 239, 265, 265, 270, 286, 313, 387, 387, 388, 388, 427, 494, 494, 553, 572, 574, 574], "ζ = 3/4*": [60, 76, 95, 96, 111, 116, 127, 144, 163, 171, 179, 225, 230, 239, 246, 260, 273, 300, 333, 357, 376, 382, 428, 429, 448, 462, 526, 549, 565, 570], "ζ = 3/2": [65, 76, 92, 100, 115, 124, 142, 142, 151, 169, 184, 212, 225, 244, 251, 275, 286, 297, 332, 357, 384, 401, 445, 450, 498, 514, 552, 568, 572, 574]}, "(ζ, ζ, 0)": {"ζ = 0": [0, 0, 0, 51, 51, 105, 107, 137, 137, 175, 175, 217, 217, 239, 265, 265, 270, 286, 313, 387, 387, 388, 388, 427, 494, 494, 553, 572, 574, 574], "ζ = 1/3*": [67, 82, 83, 95, 108, 118, 119, 138, 148, 168, 191, 209, 216, 231, 239, 269, 274, 276, 327, 355, 390, 394, 440, 442, 460, 483, 533, 550, 571, 573], "ζ = 1/2": [65, 76, 92, 100, 115, 124, 142, 142, 151, 169, 184, 212, 225, 244, 251, 275, 286, 297, 332, 357, 384, 401, 445, 450, 498, 514, 552, 568, 572, 574]}, "(0, 0, ζ)": {"ζ = 0": [0, 0, 0, 51, 51, 105, 107, 137, 137, 175, 175, 217, 217, 239, 265, 265, 270, 286, 313, 387, 387, 388, 388, 427, 494, 494, 553, 572, 574, 574], "ζ = 3/4*": [40, 40, 85, 85, 96, 102, 143, 152, 152, 179, 179, 227, 227, 251, 255, 255, 261, 300, 347, 373, 373, 390, 390, 418, 457, 457, 540, 559, 559, 572], "ζ = 3/2": [56, 56, 99, 99, 107, 108, 164, 164, 181, 181, 200, 217, 233, 233, 254, 254, 286, 291, 369, 369, 378, 378, 388, 412, 432, 432, 529, 537, 537, 568]}}, "density_of_states": {"bin_width_cm-1": 40, "percent_of_modes": [1, 6, 13, 10, 6, 9, 11, 4, 5, 8, 5, 7, 1, 7, 6], "percent_imaginary": "<0.1"}, "mean_frequency_cm-1": null, "zero_point_energy_meV_per_atom": null, "vibrational_entropy_J_per_K_mol_atoms": null, "isochoric_heat_capacity_J_per_K_mol_atoms": null}, "structure": {"cell": {"a": 5.647, "c": 13.242}, "sites": [["La", "6c", 0, 0, 0.2494], ["Cu", "3a", 0, 0, 0], ["Pd", "3b", 0, 0, 0.5], ["O", "18f", 0.0019, 0.4266, 0.7497]], "relaxed_in": "r²SCAN", "starting_structure": "a calculated one from the Alexandria database"}, "ground_state": {"method": "r²SCAN", "program": "our DFT code", "energy_above_hull_meV_per_atom": 7, "magnetic_order": "ferromagnetic"}, "notes_on_the_results": {"notes": ["There are imaginary modes at 1 of the 4 wavevectors that were calculated. The lowest calculated mode is 23i cm⁻¹ at q = (1/2, 0, 1/2). It has 35% of its kinetic energy on O, 33% on Pd and 33% on La. O moves furthest. So in r²SCAN the crystal would distort at 0 K, but that functional can invent such a mode in a magnetic metal. In our test it gave a stable ferromagnet (hcp Co) a mode of about 250i cm⁻¹ in two codes, where PBEsol has a real one at 266 cm⁻¹.", "The sums over the modes don't count as values, since they need every mode to be real. With every imaginary mode taken as a real one of the same size, the sums over the zone give a mean frequency of 284 cm⁻¹, a zero-point energy of 52.8 meV per atom, and at 298 K an entropy of 24.4 and a heat capacity of 20.8 J/(K·mol of atoms). The lowest gap in the spectrum runs from 301 to 312 cm⁻¹.", "It's calculated as a metal, without LO–TO splitting, so if the real crystal has a gap, the top of each band of modes may be too low.", "The forces are those of its calculated ferromagnetic order at 0 K.", "The remaining notes are on the crystal's structure and ground state.", "The crystal lies 7 meV per atom above another structure of this formula, one from Alexandria in space group P2_1/c.", "The Cu ions lie on a symmetry axis and, by a rough count from the net moment, may have their d level partly filled. Uniform strains that split it led to no clearly lower state, but no run started from a Jahn–Teller distortion that alternates from ion to ion. So r²SCAN could have missed a gap that needs such a distortion, or an order of the orbitals or charges."]}, "run_times": {"this_property": ["Our DFT code, r²SCAN single point, 67 runs (spin-polarised): from 8 s (10 atoms, 8×8×8 k-mesh) to 5.2 min (20 atoms, 648 k-points) on 16 vCPUs, summing to 2.1 h.", "phonopy, phonon spectrum and thermal properties from given force constants (10 atoms): 2 s on 4 vCPUs (AMD EPYC).", "phonopy, phonon density of states from given force constants (10 atoms): 2 s on 4 vCPUs (AMD EPYC).", "phonopy, phonon dispersion from given force constants (10 atoms): 2 s on 4 vCPUs (AMD EPYC).", "Together these used 34 vCPU-hours."]}}